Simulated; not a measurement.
{"formula": "Ag2CdSiSe2S2", "space_group": "C2", "property": "band gap", "method": {"name": "HSE06, without phonons or spin–orbit coupling, but for the values that name the coupling", "program": "dft", "known_error": "In our tests on 80 compounds of Cu or Ag, HSE06 missed the measured gap by 0.35 eV on average, and was usually too narrow."}, "notes": ["HSE06's band edges were sought on its k-mesh, at points where the ground state's bands lie at or near their edges, and where its own levels pointed to a narrower gap. So a place that symmetry doesn't fix is usually taken from those bands, and is only rough.", "Coordinates of k are in the reciprocal axes of the conventional cell."], "values": {"band_gap_eV": 1.72, "gap_type": "indirect", "valence_top_at": "near k = (0, 0.44, 0.5)", "conduction_bottom_at": "Γ", "least_direct_gap_eV": 1.85, "least_direct_gap_at": "Γ", "band_gap_with_spin_orbit_eV": 1.7}, "structure": {"cell": {"a": 13.063, "b": 5.672, "c": 5.688, "beta": 115.07}, "sites": [["Ag", "4c", 0.2498, 0, 0.288], ["Cd", "2a", 0, 0.5174, 0], ["Si", "2b", 0, 0.0245, 0.5], ["Se", "4c", 0.1207, 0.7952, 0.8347], ["S", "4c", 0.1065, 0.2328, 0.382]], "relaxed_in": "r²SCAN", "starting_structure": "a calculated one from the Open Quantum Materials Database"}, "ground_state": {"method": "r²SCAN", "program": "dft", "energy_above_hull_meV_per_atom": 33, "band_gap_eV": 1.1, "magnetic_order": "none"}, "notes_on_the_results": {"notes": ["The gap with spin–orbit coupling is HSE06's, less the 0.02 eV that the coupling takes from the gap in r²SCAN on this structure."]}, "run_times": {"this_property": ["HSE06 single point with band energies (8 atoms, 75 k-points, bands at 2 k-points): 91 s on 16 vCPUs (Intel Xeon).", "r²SCAN+SOC single point with band energies (8 atoms, 48 k-points, with a search for the band edges): 78 s on 16 vCPUs (AMD EPYC).", "Together these used 45 vCPU-minutes.", "Of these, the runs added for a study of the band edges with spin–orbit coupling used 21 vCPU-minutes."]}}